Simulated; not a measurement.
{"formula": "CrHfSe4", "space_group": "P2/m", "property": "plasma frequency and Fermi velocity", "method": {"name": "r²SCAN+rVV10", "program": "The DFT code and BoltzTraP2 26.3.1", "known_error": "In our tests on 28 metals, its plasma frequencies missed the measured ones by 13% in the median and were mostly too high, most of all in the magnets Fe and FeSn, at 1.7 and 2.6 times the measured."}, "notes": ["BoltzTraP2 interpolated the bands from 399 irreducible k-points. The sums over the Fermi surface are at 300 K, without spin–orbit coupling. The plasma frequency is Drude's, unscreened. All electrons are taken to have one mean free path λ, which isn't calculated. Correlations that make electrons heavier are left out.", "These are the figures of the magnetic order that is given, and can change much with that order.", "The remaining notes are on the crystal's structure and ground state.", "Without a U, r²SCAN+rVV10 can turn an insulating sulfide or selenide with moments into a metal, as r²SCAN did GaV₄S₈ in our tests, though most such metals had no gap in HSE06 either.", "r²SCAN+rVV10 can give a metal moments that are too large, or that the real one lacks, and can choose the wrong order."], "structure": {"cell": {"a": 6.199, "b": 3.66, "c": 5.985, "beta": 90.05}, "sites": [["Cr", "1a", 0, 0, 0], ["Hf", "1e", 0.5, 0.5, 0], ["Se", "2m", 0.3242, 0, 0.2618], ["Se", "2n", 0.1493, 0.5, 0.7528]], "relaxed_in": "r²SCAN+rVV10", "starting_structure": "a calculated one from the Alexandria database"}, "values": {"plasma_frequency_eV": 2.68, "rms_fermi_velocity_1e5_m_per_s": 3.88, "resistivity_times_mean_free_path_1e-16_ohm_m2": 28.5, "lowest_plasma_frequency_eV": 2.16, "highest_plasma_frequency_eV": 3.16, "resistivity_times_mean_free_path_along_best_axis_1e-16_ohm_m2": 21.1, "resistivity_times_mean_free_path_along_worst_axis_1e-16_ohm_m2": 42.7, "spin_polarisation_of_current_percent": 17}, "ground_state": {"method": "r²SCAN+rVV10", "program": "dft", "energy_above_hull_meV_per_atom": 60, "magnetic_order": "ferromagnetic"}, "notes_on_the_results": {"notes": ["The plasma frequency is 3.16 eV along b, 2.63 at 19° from [101] and 2.16 at 21° from [10−1], with a root mean square of 2.68.", "The resistivity times λ is 21.1 × 10⁻¹⁶ Ω m² along b, 29.1 at 14° from [101] and 42.7 at 17° from [10−1], with a harmonic mean of 28.5.", "The mean plasma frequency is 2.06 eV for the majority spin and 1.73 eV for the minority spin, which add in squares. In these sums the two spins have 0.31 and 0.11 states per eV and atom, with root-mean-square velocities of 3.45 and 4.94 × 10⁵ m/s. With one relaxation time, the current's spin polarisation is 17%, in favour of the majority spin."]}, "run_times": {"this_property": ["r²SCAN+rVV10 single point with band energies, 3 runs (6 atoms, 720 k-points, spin-polarised): from 18 s (bands at 154 k-points) to 22 s (bands at 320 k-points) on 16 vCPUs (AMD EPYC), summing to 59 s.", "BoltzTraP2, band interpolation and Boltzmann transport, 2 runs (6 atoms, 6 bands): 5 s (399 irreducible k-points) and 6 s (154 irreducible k-points) on 4 vCPUs (AMD EPYC).", "Together these used 16 vCPU-minutes."]}}